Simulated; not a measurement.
{"formula": "Rb6Au4F", "space_group": "P4/mnc", "property": "plasma frequency and Fermi velocity", "method": {"name": "r²SCAN", "program": "The DFT code and BoltzTraP2 26.3.1", "known_error": "In our tests on 28 metals, its plasma frequencies missed the measured ones by 13% in the median and were mostly too high, most of all in the magnets Fe and FeSn, at 1.7 and 2.6 times the measured."}, "notes": ["BoltzTraP2 interpolated the bands from 39 irreducible k-points. The sums over the Fermi surface are at 300 K, without spin–orbit coupling. The plasma frequency is Drude's, unscreened. All electrons are taken to have one mean free path λ, which isn't calculated. Correlations that make electrons heavier are left out."], "structure": {"cell": {"a": 8.788, "c": 10.109}, "sites": [["Rb", "4e", 0, 0, 0.2637], ["Rb", "8h", 0.1411, 0.299, 0], ["Au", "8g", 0.1149, 0.6149, 0.25], ["F", "2a", 0, 0, 0]], "relaxed_in": "r²SCAN", "starting_structure": "a calculated one from the Alexandria database"}, "values": {"plasma_frequency_eV": 1.77, "rms_fermi_velocity_1e5_m_per_s": 3.55, "resistivity_times_mean_free_path_1e-16_ohm_m2": 59.6, "lowest_plasma_frequency_eV": 1.37, "highest_plasma_frequency_eV": 2.37, "resistivity_times_mean_free_path_along_best_axis_1e-16_ohm_m2": 35.5, "resistivity_times_mean_free_path_along_worst_axis_1e-16_ohm_m2": 90.3}, "ground_state": {"method": "r²SCAN", "program": "dft", "energy_above_hull_meV_per_atom": 11, "magnetic_order": "none"}, "notes_on_the_results": {"notes": ["The plasma frequency is 1.37 eV in the ab plane and 2.37 along c, with a root mean square of 1.77. On their own k-mesh, these sums have 0.34 states per eV and atom at the Fermi level.", "The resistivity times λ is 90.3 × 10⁻¹⁶ Ω m² in the ab plane and 35.5 along c, with a harmonic mean of 59.6.", "The remaining notes are on the crystal's structure and ground state.", "The ground state's Fermi level lies about 0.8 eV above a gap of about 1.1 eV, with 2 electrons between them for every 22 atoms."]}, "run_times": {"this_property": ["r²SCAN single point with band energies, 3 runs (22 atoms, 64 k-points): from 9 s (bands at 18 k-points) to 45 s (bands at 320 k-points) on 16 vCPUs (AMD EPYC), summing to 67 s.", "BoltzTraP2, band interpolation and Boltzmann transport, 2 runs (22 atoms, 4 bands): 2 s (18 irreducible k-points) and 2 s (39 irreducible k-points) on 4 vCPUs (AMD EPYC).", "Together these used 18 vCPU-minutes."]}}